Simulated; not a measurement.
{"property": "adsorption energy beyond DFT", "adsorbate": "H", "adsorbate_name": "hydrogen atom", "adsorbate_formula": "H", "surface": "bare Mo(110)", "series": ["Adsorption of single atoms on bare Mo(110), changing the element", "Adsorption of H on the close-packed faces of bare metals, changing the metal", "Adsorption of H on the metals, nitrides and oxides that meet in selective deposition, changing the surface"], "definition": "The energy of the slab with one adsorbate, less those of the relaxed clean slab and the free adsorbate, so that a negative one means binding. It has no zero-point, thermal or spin–orbit term.", "slab": "The slab was cut from the bulk crystal, with 4 atomic layers. The lowest 2 are held at the bulk's places. Its cell has 64 Mo, and one adsorbate on one side, which is 0.89 per nm².", "structures": "A value beyond DFT is from single points on r²SCAN+rVV10's lattice and structures, and not at its own minimum. The structure with the adsorbate is the lowest found in which it stays whole, from poses that learned potentials proposed. It is bonded to 3 Mo of the surface, in a hollow with no atom of the next layer beneath it.", "methods": {"RPA": "Exact exchange and the RPA's correlation on PBEsol's orbitals, with PAW, cutoffs of 570 eV for the orbitals and 200 eV for the response, and the DFT code's own corrections for that cutoff and for the mesh. It takes the whole slab, without spin, in a cell 20 Å high, with a shifted 2×2 mesh, and the free adsorbate in a box, spin-polarised, with 1 unpaired electron. The slab has Fermi–Dirac smearing of 0.1 eV.", "the functionals": "Plane-wave PAW DFT, with a dipole correction and Gaussian smearing of 0.2 eV, extrapolated to none. r²SCAN+rVV10 relaxed the slabs at a cutoff of 570 eV with a Γ-centred 3×3 mesh. rev-vdW-DF2, vdW-DF2 and RPBE each relaxed the lowest structure and its references again, with no search of its own (so a looser form may be lower in it) and with the slab scaled to its own lattice, at 510 eV (570 for vdW-DF2). The free adsorbate is in a box, at Γ with 0.01 eV of smearing. The DFT code's cutoffs are the middle of a smooth edge, and its single points have its search for lower electronic states. The slab's runs have no spin, and that with the adsorbate was tested for a magnetic state."}, "known_errors": {"beyond DFT": "This sort of face and adsorbate is unchecked against measurements. Against 14 measured energies of H, O, I, CH₃, CO and NO on late transition metals, RPA erred by 0.12 eV (6%) on average, which met our marks; r²SCAN+rVV10 erred by 0.54 eV (27%) in the same cases. In tests of convergence alone, a finer mesh or a higher response cutoff moved the RPA by 0.01 eV (1%) on average.", "the functionals": "Against 21 measured energies of atoms, CH₃, CO and NO on late transition metals, most at a higher coverage than ours, r²SCAN+rVV10 failed our check. It missed them by 0.55 eV on average (23% of their mean), always binding too strongly, and changes between like cases by 0.14 eV (38%). The other methods' errors in the energies were 20% in rev-vdW-DF2, 8% in vdW-DF2 and 8% in RPBE. For CO and NO alone r²SCAN+rVV10's error was 51%, and it put CO on another site on 4 of 5 metals where it is measured on top. Against the RPA on its own structures, on Cu, Ru, Mo and TiN, r²SCAN+rVV10 bound molecules more strongly by 0.42 eV on average (44%, in 38 cases), and atoms and radicals by 0.45 eV (12%, in 17). rev-vdW-DF2 did so by 21% and 13%. In 70 random cases, two searches that were at least as thorough as this one differed by over 0.05 eV in five (by up to 1.2 eV, or about 50%), and in a sixth only one of them found a minimum with the molecule whole. So a lower structure is missed in a few per cent or more. In 25 cases, 1.3 to 2 times the area moved the energy by 0.02 eV on average (1%), and 0.19 at most. On ten metallic faces two more held layers moved CO's and O's energies by 0.06 eV on average (2%), and by 0.13 at most."}, "adsorption_energy_eV": {"RPA": -3.03, "r²SCAN+rVV10": -3.15, "rev-vdW-DF2": -3.14, "vdW-DF2": -2.95, "RPBE": -2.88}, "agreement": "All the methods agree on the sign.", "structure": {"about": "In Å, from the slab's nearest atom, with z along the outward normal.", "cell_ang": [[10.891, 0.0, 0.0], [-3.63, 10.268, 0.0], [0.0, 0.0, 24.0]], "adsorbate": ["H -1.29 0.91 1.10"], "nearest_atoms_of_the_slab": ["Mo 0.00 0.00 0.00", "Mo -0.95 2.59 0.01", "Mo -2.76 0.03 0.01", "Mo -3.68 2.60 -0.02", "Mo -1.84 1.30 -2.14", "Mo 1.80 2.57 -0.02", "Mo -1.83 -2.56 -0.02", "Mo 0.89 1.30 -2.14", "Mo -0.93 -1.27 -2.14", "Mo 0.89 -2.55 -0.01"]}, "run_times": ["the RPA on PBEsol's orbitals, in the DFT code, 2 runs (64 to 65 atoms): 142 to 146 s each on one H200.", "the RPA on PBEsol's orbitals, for the free adsorbate, in the DFT code (1 atoms): 11 s on one H100."]}